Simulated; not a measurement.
{"formula": "BaSr2O3", "space_group": "Immm", "property": "orbital make-up of the electronic states", "method": {"name": "r²SCAN, with Löwdin's projections of the states", "program": "our DFT code", "known_error": "In our tests on 61 crystals, our DFT code and VASP agreed within 0.05 eV on a centre and 1 point on a share nine times in ten, but another choice of orbitals often changes a share by 10 to 60% of itself, and typically moves a centre by 0.1 eV, or by 0.3 for an early metal's d and 0.7 for a metal's p."}, "notes": ["Our DFT code projects the states on free atoms' orbitals, made orthogonal by Löwdin's method, and our own script averages over energy, so counts and shares are approximate.", "A shell's centre is the mean energy of the middle 80% of its filled states, over all its element's atoms, and its marks are the means around their 10% and 90% points. Its count includes its share of the bonds, so a formally empty shell has one too.", "What a shell has below the lowest energy that is counted, as in the 2s bands of N, O and F, is left out, so its count can be short.", "Energies are from the valence-band top, and states are counted down to −12 eV, or −17 for Ba 5p. A shell may have gaps between its marks, so its centre is a mean and needn't be a level. Weight in a distant band can pull a mark far out, and the centre too.", "The shares of the highest filled and the lowest empty state are means over any states that are degenerate with them. Those within 0.3 eV can differ, since a flatter band nearby can outweigh that state.", "The rest of the states lies in shells that aren't named, such as most elements' outer s, or in no orbital, as between the atoms. Most metals' empty p shells aren't projected on, so their neighbours' counts and shares take in part of that weight.", "The empty d shells of Ba and Sr are projected on for the shares, and not for the counts.", "The d shells of Ba and Sr are wide enough to take in part of the neighbours' states, so their weight in the filled states can be too high.", "These states are calculated without spin–orbit coupling, which would split Ba 5p.", "The remaining notes are on the crystal's structure and ground state.", "The gap in r²SCAN is typically 20 to 30% too narrow, by our tests."], "structure": {"cell": {"a": 3.726, "b": 5.301, "c": 11.267}, "sites": [["Ba", "2a", 0, 0, 0], ["Sr", "4i", 0, 0, 0.3316], ["O", "2d", 0.5, 0, 0.5], ["O", "4j", 0.5, 0, 0.1783]], "relaxed_in": "r²SCAN", "starting_structure": "a calculated one from the Alexandria database"}, "values": {"filled_shells": {"Ba 5p": {"electrons_per_atom": 5.9, "centre_eV": -10.83, "lower_mark_eV": -11.2, "upper_mark_eV": -10.0}, "O 2p": {"electrons_per_atom": 5.4, "centre_eV": -1.06, "lower_mark_eV": -1.8, "upper_mark_eV": -0.5}}, "shares_within_0.3_eV_of_the_valence_band_top_percent": {"O 2p": 86, "Sr 4d": 3, "Ba 5d": 1, "the rest": 9}, "shares_within_0.3_eV_of_the_conduction_band_bottom_percent": {"Sr 4d": 51, "Ba 5d": 47, "O 2p": 1, "the rest": 1}, "shares_of_the_highest_filled_state_percent": {"O 2p": 89, "Sr 4d": 2, "the rest": 9}, "shares_of_the_lowest_empty_state_percent": {"Ba 5d": 50, "Sr 4d": 48, "the rest": 1}}, "ground_state": {"method": "r²SCAN", "program": "our DFT code", "energy_above_hull_meV_per_atom": 25, "magnetic_order": "none"}, "notes_on_the_results": {"notes": ["The highest energy at which Ba 5p holds most of the states is −10.26 eV, and the next band begins 7.90 eV above that."]}, "run_times": {"this_property": ["Our DFT code, r²SCAN single point with density of states, 2 runs (6 atoms, 7×7×7 k-mesh, 16×16×16 k-mesh for the density of states): 14 to 16 s each on 16 vCPUs (AMD EPYC).", "Of these, the runs added for the analysis of the shells (methods run: r²SCAN) used 4.3 vCPU-minutes.", "Of these, the runs added for the analysis of the band edges (methods run: r²SCAN) used 3.7 vCPU-minutes.", "A calculation may also rest on runs that weren't added for it."]}}